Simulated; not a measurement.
{"series": "The Lu–Pd system: Hall coefficients", "what_changes": "the structure, and the share of Pd where the formulas differ", "about": "These values are gathered from the members' own records, and the series may have further members that aren't given here. A pair of members is compared in the methods that have both. The methods disagree on it if two put it in opposite orders, each by more than any stated margin, and it's otherwise too close to tell if one is within that margin. Signs are counted likewise. A percentage is null where the mean size is within the margin. Agreement between methods doesn't show that they're right.", "quantities": [{"quantity": "the mean weak-field Hall coefficient at 295 K, for equal mean free paths, in 1e-10 m³/C", "methods_and_checks": ["Plane-wave PAW DFT, on perfect crystals at zero pressure, some of which may really be disordered, or stable only at another pressure or temperature. The main method is r²SCAN. Every method takes the main one's 0 K lattice. The transport is semiclassical, and the scattering isn't calculated: all states are assumed to have equal paths. The mean is a third of the Hall tensor's trace, and is negative for electrons. Our Hall coefficients missed their lab check, which was fixed beforehand for equal paths. In 15 nonmagnetic compounds at room temperature, two of them silicides and none an aluminide, the main method's differed from the measured ones by a median 59%, with one sign wrong, and 5 of 14 elements' signs were wrong too. For equal times the compounds' differed by 57%, with no sign wrong. With the phonons' own scattering they differed by 39%, with no sign wrong, in the 14 that gave a value. Most of the measurements are of films or were read off figures, and three doubtful ones were left out. Other studies of three of our worst misses, which we looked for only afterwards, differ from those used by up to tenfold and lie nearer to ours, so these figures may overstate our errors up to twofold."], "members": [{"member": "LuPd (Pm-3m)", "r²SCAN": -0.739, "PBEsol": -0.791, "LAK": -0.679, "HSE06": -0.74, "r²SCAN with spin–orbit coupling": -0.654}, {"member": "Lu3Pd4 (R-3)", "note": "In HSE06 the program warned of a possible lower state, with a gap or unpaired spins, though true metals can get that warning too. None was searched for. The mean Hall coefficient's sign depends on the scattering: r²SCAN's for equal paths is the opposite of that for equal times, and so may be wrong. In r²SCAN its bands' parts of the mean Hall coefficient for equal paths nearly cancel, so unequal scattering could change even its sign.", "r²SCAN": 1.69, "PBEsol": 1.52, "LAK": 1.79, "HSE06": 2.29, "r²SCAN with spin–orbit coupling": 1.79}, {"member": "LuPd3 (Pm-3m)", "r²SCAN": 2.99, "PBEsol": 2.91, "LAK": 1.67, "HSE06": 1.39, "r²SCAN with spin–orbit coupling": 2.83}], "agreement": {"margin": 0.05, "all methods": {"on_each_member's_sign": {"agree": 3, "disagree": 0}, "on_each_pair's_order": {"agree": 2, "disagree": 1}}, "PBEsol against r²SCAN": {"on_each_member's_sign": {"agree": 3, "disagree": 0}, "on_each_pair's_order": {"agree": 3, "disagree": 0}, "mean_difference": -0.101, "mean_absolute_difference_as_percent_of_the_mean_size": 5.6, "mean_absolute_difference_in_changes_between_members_as_percent_of_their_mean_size": 3.2}, "LAK against r²SCAN": {"on_each_member's_sign": {"agree": 3, "disagree": 0}, "on_each_pair's_order": {"agree": 2, "disagree": 1}, "mean_difference": -0.387, "mean_absolute_difference_as_percent_of_the_mean_size": 27.3, "mean_absolute_difference_in_changes_between_members_as_percent_of_their_mean_size": 38.1}, "HSE06 against r²SCAN": {"on_each_member's_sign": {"agree": 3, "disagree": 0}, "on_each_pair's_order": {"agree": 2, "disagree": 1}, "mean_difference": -0.334, "mean_absolute_difference_as_percent_of_the_mean_size": 40.6, "mean_absolute_difference_in_changes_between_members_as_percent_of_their_mean_size": 59.0}, "r²SCAN with spin–orbit coupling against r²SCAN": {"on_each_member's_sign": {"agree": 3, "disagree": 0}, "on_each_pair's_order": {"agree": 3, "disagree": 0}, "mean_difference": 0.00833, "mean_absolute_difference_as_percent_of_the_mean_size": 6.4, "mean_absolute_difference_in_changes_between_members_as_percent_of_their_mean_size": 7.0}}}, {"quantity": "the mean weak-field Hall coefficient at 295 K, for equal relaxation times, in 1e-10 m³/C", "methods_and_checks": ["Plane-wave PAW DFT, on perfect crystals at zero pressure, some of which may really be disordered, or stable only at another pressure or temperature. The main method is r²SCAN. Every method takes the main one's 0 K lattice. The transport is semiclassical, and the scattering isn't calculated: all states are assumed to have equal times. The mean is a third of the Hall tensor's trace, and is negative for electrons. Our Hall coefficients missed their lab check, which was fixed beforehand for equal paths. In 15 nonmagnetic compounds at room temperature, two of them silicides and none an aluminide, the main method's differed from the measured ones by a median 59%, with one sign wrong, and 5 of 14 elements' signs were wrong too. For equal times the compounds' differed by 57%, with no sign wrong. With the phonons' own scattering they differed by 39%, with no sign wrong, in the 14 that gave a value. Most of the measurements are of films or were read off figures, and three doubtful ones were left out. Other studies of three of our worst misses, which we looked for only afterwards, differ from those used by up to tenfold and lie nearer to ours, so these figures may overstate our errors up to twofold."], "members": [{"member": "LuPd (Pm-3m)", "r²SCAN": -0.693, "PBEsol": -0.787, "LAK": -0.623, "HSE06": -0.702, "r²SCAN with spin–orbit coupling": -0.666}, {"member": "Lu3Pd4 (R-3)", "note": "In HSE06 the program warned of a possible lower state, with a gap or unpaired spins, though true metals can get that warning too. None was searched for. The mean Hall coefficient's sign depends on the scattering: r²SCAN's for equal paths is the opposite of that for equal times, and so may be wrong. In r²SCAN its bands' parts of the mean Hall coefficient for equal paths nearly cancel, so unequal scattering could change even its sign.", "r²SCAN": -1.45, "PBEsol": -1.63, "LAK": -1.71, "HSE06": -1.31, "r²SCAN with spin–orbit coupling": -1.21}, {"member": "LuPd3 (Pm-3m)", "r²SCAN": 1.15, "PBEsol": 1.42, "LAK": 1.13, "HSE06": 0.893, "r²SCAN with spin–orbit coupling": 1.32}], "agreement": {"margin": 0.05, "all methods": {"on_each_member's_sign": {"agree": 3, "disagree": 0}, "on_each_pair's_order": {"agree": 3, "disagree": 0}}, "PBEsol against r²SCAN": {"on_each_member's_sign": {"agree": 3, "disagree": 0}, "on_each_pair's_order": {"agree": 3, "disagree": 0}, "mean_difference": -0.00133, "mean_absolute_difference_as_percent_of_the_mean_size": 16.5, "mean_absolute_difference_in_changes_between_members_as_percent_of_their_mean_size": 17.3}, "LAK against r²SCAN": {"on_each_member's_sign": {"agree": 3, "disagree": 0}, "on_each_pair's_order": {"agree": 3, "disagree": 0}, "mean_difference": -0.07, "mean_absolute_difference_as_percent_of_the_mean_size": 10.6, "mean_absolute_difference_in_changes_between_members_as_percent_of_their_mean_size": 12.7}, "HSE06 against r²SCAN": {"on_each_member's_sign": {"agree": 3, "disagree": 0}, "on_each_pair's_order": {"agree": 3, "disagree": 0}, "mean_difference": -0.042, "mean_absolute_difference_as_percent_of_the_mean_size": 12.3, "mean_absolute_difference_in_changes_between_members_as_percent_of_their_mean_size": 15.3}, "r²SCAN with spin–orbit coupling against r²SCAN": {"on_each_member's_sign": {"agree": 3, "disagree": 0}, "on_each_pair's_order": {"agree": 3, "disagree": 0}, "mean_difference": 0.146, "mean_absolute_difference_as_percent_of_the_mean_size": 13.3, "mean_absolute_difference_in_changes_between_members_as_percent_of_their_mean_size": 8.2}}}, {"quantity": "the mean weak-field Hall coefficient at 295 K, for the phonons' own scattering, in 1e-10 m³/C", "methods_and_checks": ["Plane-wave PAW DFT, on perfect crystals at zero pressure, some of which may really be disordered, or stable only at another pressure or temperature. The main method is r²SCAN. The linearised Boltzmann equation was solved at 295 K, at each functional's own 0 K lattice and without spin–orbit coupling, with harmonic phonons and their couplings from density-functional perturbation theory. It leaves out thermal expansion, anharmonicity, defects and all other scattering. The mean is a third of the Hall tensor's trace, and is negative for electrons. Our Hall coefficients missed their lab check, which was fixed beforehand for equal paths. In 15 nonmagnetic compounds at room temperature, two of them silicides and none an aluminide, the main method's differed from the measured ones by a median 59%, with one sign wrong, and 5 of 14 elements' signs were wrong too. For equal times the compounds' differed by 57%, with no sign wrong. With the phonons' own scattering they differed by 39%, with no sign wrong, in the 14 that gave a value. Most of the measurements are of films or were read off figures, and three doubtful ones were left out. Other studies of three of our worst misses, which we looked for only afterwards, differ from those used by up to tenfold and lie nearer to ours, so these figures may overstate our errors up to twofold."], "members": [{"member": "LuPd (Pm-3m)", "note": "In PBEsol the program warned that its phonons hadn't converged with their meshes.", "r²SCAN": -0.662, "PBEsol": -0.814, "RPBE": -0.795}, {"member": "LuPd3 (Pm-3m)", "r²SCAN": 0.81, "PBEsol": 0.708, "RPBE": 0.954}], "agreement": {"margin": 0.05, "all methods": {"on_each_member's_sign": {"agree": 2, "disagree": 0}, "on_each_pair's_order": {"agree": 1, "disagree": 0}}, "PBEsol against r²SCAN": {"on_each_member's_sign": {"agree": 2, "disagree": 0}, "on_each_pair's_order": {"agree": 1, "disagree": 0}, "mean_difference": -0.127, "mean_absolute_difference_as_percent_of_the_mean_size": 17.3, "mean_absolute_difference_in_changes_between_members_as_percent_of_their_mean_size": 3.4}, "RPBE against r²SCAN": {"on_each_member's_sign": {"agree": 2, "disagree": 0}, "on_each_pair's_order": {"agree": 1, "disagree": 0}, "mean_difference": 0.0055, "mean_absolute_difference_as_percent_of_the_mean_size": 18.8, "mean_absolute_difference_in_changes_between_members_as_percent_of_their_mean_size": 18.8}}}, {"quantity": "the transverse magnetoresistance at 295 K, in 10 T and for a path of 10 nm, in %", "methods_and_checks": ["Plane-wave PAW DFT, on perfect crystals at zero pressure, some of which may really be disordered, or stable only at another pressure or temperature. The main method is r²SCAN. Every method takes the main one's 0 K lattice. The transport is semiclassical, and the scattering isn't calculated: all states are assumed to have equal paths. It's a mean over three axes at right angles, and has no lab check."], "members": [{"member": "LuPd (Pm-3m)", "r²SCAN": 0.54, "PBEsol": 0.53, "LAK": 0.51, "HSE06": 0.52, "r²SCAN with spin–orbit coupling": 0.36}, {"member": "Lu3Pd4 (R-3)", "note": "In HSE06 the program warned of a possible lower state, with a gap or unpaired spins, though true metals can get that warning too. None was searched for.", "r²SCAN": 2.6, "PBEsol": 2.7, "LAK": 2.5, "HSE06": 2.4, "r²SCAN with spin–orbit coupling": 2.4}, {"member": "LuPd3 (Pm-3m)", "r²SCAN": 0.85, "PBEsol": 0.98, "LAK": 0.28, "HSE06": 0.21, "r²SCAN with spin–orbit coupling": 0.65}], "agreement": {"margin": 0.01, "all methods": {"on_each_member's_sign": {"agree": 3, "disagree": 0}, "on_each_pair's_order": {"agree": 2, "disagree": 1}}, "PBEsol against r²SCAN": {"on_each_member's_sign": {"agree": 3, "disagree": 0}, "on_each_pair's_order": {"agree": 3, "disagree": 0}, "mean_difference": 0.0733, "mean_absolute_difference_as_percent_of_the_mean_size": 6.0, "mean_absolute_difference_in_changes_between_members_as_percent_of_their_mean_size": 6.8}, "LAK against r²SCAN": {"on_each_member's_sign": {"agree": 3, "disagree": 0}, "on_each_pair's_order": {"agree": 2, "disagree": 1}, "mean_difference": -0.233, "mean_absolute_difference_as_percent_of_the_mean_size": 17.5, "mean_absolute_difference_in_changes_between_members_as_percent_of_their_mean_size": 26.2}, "HSE06 against r²SCAN": {"on_each_member's_sign": {"agree": 3, "disagree": 0}, "on_each_pair's_order": {"agree": 2, "disagree": 1}, "mean_difference": -0.287, "mean_absolute_difference_as_percent_of_the_mean_size": 21.6, "mean_absolute_difference_in_changes_between_members_as_percent_of_their_mean_size": 30.1}, "r²SCAN with spin–orbit coupling against r²SCAN": {"on_each_member's_sign": {"agree": 3, "disagree": 0}, "on_each_pair's_order": {"agree": 3, "disagree": 0}, "mean_difference": -0.193, "mean_absolute_difference_as_percent_of_the_mean_size": 14.5, "mean_absolute_difference_in_changes_between_members_as_percent_of_their_mean_size": 1.0}}}]}